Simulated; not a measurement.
{"formula": "KFeCl2F", "space_group": "P4/mmm", "property": "orbital make-up of the electronic states", "method": {"name": "r²SCAN+U (U = 2.5 eV on Fe), with Löwdin's projections of the states", "program": "our DFT code", "known_error": "In our tests on eleven compounds of Cr to Ni, VASP's U, which acts on other orbitals than our DFT code's, gave the d states 1 to 9 points more of the valence edge, in one made the lowest empty state another band's, and moved the d states' centre up by up to 0.4 eV and the anion's p down by up to 0.6 in the five where those were compared, while another choice of orbitals often changes a share by 10 to 60% of itself."}, "notes": ["Our DFT code projects the states on free atoms' orbitals, made orthogonal by Löwdin's method, and our own script averages over energy, so counts and shares are approximate.", "A shell's centre is the mean energy of the middle 80% of its filled states, over all its element's atoms, and its marks are the means around their 10% and 90% points. Its count includes its share of the bonds, so a formally empty shell has one too.", "What a shell has below the lowest energy that is counted, as in the 2s bands of N, O and F, is left out, so its count can be short.", "Energies are from the valence-band top, and states are counted down to −12 eV, or −17 for K 3p. A shell may have gaps between its marks, so its centre is a mean and needn't be a level. Weight in a distant band can pull a mark far out, and the centre too.", "The U lowers the filled states of the shell that it acts on and raises the empty ones, so these figures depend on its size.", "The shares of the highest filled and the lowest empty state are means over any states that are degenerate with them. Those within 0.3 eV can differ, since a flatter band nearby can outweigh that state.", "The rest of the states lies in shells that aren't named, such as most elements' outer s, or in no orbital, as between the atoms. Most metals' empty p shells aren't projected on, so their neighbours' counts and shares take in part of that weight.", "The remaining notes are on the crystal's structure and ground state.", "In our tests on five chlorides and bromides, the gap in r²SCAN with a U was up to 1.5 eV too narrow. We have tested no fluoride, whose gap may be several eV too narrow.", "r²SCAN+U can choose the wrong magnetic order, or give one to a crystal that really has none."], "caution": "The crystal's structure or ground state is in some doubt; see the notes after the results.", "values": {"filled_shells": {"K 3p": {"electrons_per_atom": 6.0, "centre_eV": -12.43, "lower_mark_eV": -12.5, "upper_mark_eV": -12.4}, "Fe 3d": {"electrons_per_atom": 6.2, "centre_eV": -3.3, "lower_mark_eV": -5.5, "upper_mark_eV": -0.4}, "Cl 3p": {"electrons_per_atom": 5.7, "centre_eV": -2.42, "lower_mark_eV": -4.3, "upper_mark_eV": -1.5}, "F 2p": {"electrons_per_atom": 5.7, "centre_eV": -4.41, "lower_mark_eV": -6.4, "upper_mark_eV": -2.5}}, "shares_within_0.3_eV_of_the_valence_band_top_percent": {"Fe 3d": 87, "Cl 3p": 12, "the rest": 1}, "shares_within_0.3_eV_of_the_conduction_band_bottom_percent": {"Fe 3d": 73, "Cl 3p": 2, "F 2p": 1, "the rest": 24}, "shares_of_the_highest_filled_state_percent": {"Fe 3d": 84, "Cl 3p": 15}, "shares_of_the_lowest_empty_state_percent": {"Fe 3d": 72, "Cl 3p": 1, "the rest": 27}}, "structure": {"cell": {"a": 5.097, "c": 3.967}, "sites": [["K", "1a", 0, 0, 0], ["Fe", "1d", 0.5, 0.5, 0.5], ["Cl", "2e", 0, 0.5, 0.5], ["F", "1c", 0.5, 0.5, 0]], "relaxed_in": "r²SCAN+U (U = 2.5 eV on Fe)", "starting_structure": "a calculated one from the Alexandria database"}, "ground_state": {"method": "r²SCAN+U", "program": "our DFT code", "energy_above_hull_meV_per_atom": 0, "magnetic_order": "antiferromagnetic"}, "notes_on_the_results": {"notes": ["The highest energy at which K 3p holds most of the states is −12.30 eV, and the next band begins 5.20 eV above that.", "The remaining notes are on the crystal's structure and ground state.", "The electrons with a U may settle in several states, and this is the lowest that a search found in this cell."]}, "run_times": {"this_property": ["Our DFT code, r²SCAN+U single point with density of states (10 atoms, 5×5×5 k-mesh, 11×11×11 k-mesh for the density of states, spin-polarised): 18 s on 16 vCPUs (Intel Xeon)."]}}